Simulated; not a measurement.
{"formula": "Cs2NaCrBr6", "space_group": "P-3m1", "property": "Bader charges", "method": {"name": "r²SCAN+U+rVV10 (U = 1 eV on Cr), with Bader's analysis of the density", "program": "our DFT code", "known_error": "In our tests on over 100 crystals, our DFT code's and VASP's mean charges of an element differed by 0.01 e in the median, and by about 0.3 e at most, in perchlorates, where our DFT code's match a calculation with all the electrons."}, "notes": ["A Bader charge is not an oxidation state: in a salt it's usually smaller, and in an alloy it also counts how the atoms share the space.", "Our own script averages the atoms' charges, and gives any maximum of the density on a bond between two like atoms of a non-metal or metalloid to those atoms.", "The remaining notes are on the crystal's structure and ground state.", "In our tests on five chlorides and bromides, the gap in r²SCAN with a U was up to 1.5 eV too narrow.", "r²SCAN+U+rVV10 can choose the wrong magnetic order, or give one to a crystal that really has none."], "structure": {"cell": {"a": 7.485, "c": 6.69}, "sites": [["Cs", "2d", "1/3", "2/3", 0.2581], ["Na", "1a", 0, 0, 0], ["Cr", "1b", 0, 0, 0.5], ["Br", "6i", 0.1616, 0.8384, 0.7154]], "relaxed_in": "r²SCAN+U+rVV10 (U = 1 eV on Cr)", "starting_structure": "a calculated one, made by putting other elements into a structure from the Materials Project or the Crystallography Open Database and relaxing it with the learned potential PET-OMat"}, "values": {"mean_charges_e": {"Cs": 0.86, "Na": 0.86, "Cr": 1.49, "Br": -0.68}, "mean_basin_volumes_Å3": {"Cs": 39.1, "Na": 8.6, "Cr": 10.3, "Br": 37.7}}, "ground_state": {"method": "r²SCAN+U+rVV10", "program": "our DFT code", "energy_above_hull_meV_per_atom": 6, "magnetic_order": "antiferromagnetic"}, "run_times": {"this_property": ["Our DFT code, r²SCAN+U+rVV10 single point with Bader charges (20 atoms, 72 k-points, spin-polarised): 47 s on 16 vCPUs (Intel Xeon)."]}}